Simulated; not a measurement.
{"material": "amorphous Hf₉₁Sc₉ oxynitride with 44% N", "family": "amorphous high-κ oxides", "design": {"base": "Hf", "second": "Sc", "second_percent": 9, "third": null, "third_percent": 0, "fourth": null, "fourth_percent": 0, "nitrogen": 44}, "nominal_atomic_percent": {"Hf": 34.97, "N": 27.09, "O": 34.48, "Sc": 3.46}, "method": "One cell of this glass, which learned potentials quenched from the melt and DFT then relaxed. One cell's values scatter about the glass's. Springs kept the hot anions from pairing. So fast a quench leaves more disorder than a real glass has, and the composition may really crystallise or unmix. VASP then calculated the cells in r²SCAN+rVV10 at one k-point, without spin. A cell counts as relaxed if no force is over 0.15 eV/Å. A learned potential proposes how the ions follow a strain or a field, and directions in which it slides are pinned. That can leave one cell's modulus a fifth too high. The moduli are Voigt's averages, an upper bound. Neighbours are counted within 1.32 times the cation's usual distance to its three nearest anions, and their means are over the cations. The mean bond length averages each kind of bond's median. The formation energy is from the elements' crystals and molecules, whose runs had their own cutoff and k-meshes, with no correction. The electrons' responses are plain r²SCAN's. The spectrum is of independent electrons on a finer mesh, with the empty bands raised by HSE06's shift. Tauc's line is fitted where α is 30,000 to 200,000 per cm, and no gap is given where it ends well below the cells' lowest transitions. The index is at 633 nm, from ε∞ in a finite field, with that spectrum's dispersion.", "check_against_measurements": {"summary": "Against measurements on dense films and bulk glasses of oxides and oxynitrides, this method's mean error, and its root-mean-square error in a change, were: density 1% low and 5% (45 cases); Young's modulus 18% low and 21% (29 cases); index 1% high and 3% (34 cases); dielectric constant κ 3% low and 37% (76 cases); Tauc gap 13% low and 23% (31 cases, and 1 with no value). Over amorphous materials of all sorts, they were 1% high and 2% for 50 bond lengths, and 1% high and 13% for 53 coordination numbers. No formation energy or thermal conductivity was compared.", "properties": {"density": {"bar": "met", "least_change_taken_as_resolved": "12%"}, "Young's modulus": {"bar": "missed, with an error in a change of 21% (23% among films), against a bar of 11% and 64% for predicting no change", "least_change_taken_as_resolved": "26%"}, "refractive index": {"bar": "missed, with an error in a change of 4.1% among films, against a bar of 3.5% and 19% for predicting no change", "least_change_taken_as_resolved": "7%"}, "dielectric constant κ": {"bar": "missed, with an error in a change of 37% (45% among films), against a bar of 15% and 90% for predicting no change", "least_change_taken_as_resolved": "57%"}, "Tauc gap": {"bar": "missed, with an error in a change of 23%, against a bar of 9% and 39% for predicting no change", "least_change_taken_as_resolved": "26%"}, "mean bond length": {"bar": "missed, with an error in a change of 2.7% among films, against a bar of 2% and 22% for predicting no change", "least_change_taken_as_resolved": "4%"}, "mean coordination number": {"bar": "missed, with an error in a change of 13% (15% among films), against a bar of 10% and 69% for predicting no change", "least_change_taken_as_resolved": "17%"}}}, "atoms_in_the_cell": {"Hf": 35, "N": 27, "O": 34, "Sc": 3}, "density_g_per_cm3": 9.882, "youngs_modulus_gpa": 142.855, "mean_coordination": 5.974, "mean_bond_length_angstrom": 2.136, "formation_energy_ev_per_atom": -2.796, "bulk_modulus_gpa": 154.381, "shear_modulus_gpa": 53.075, "failures": [], "structure_from_the_learned_potential": {"cubic_cell_side_angstrom": 10.702, "positions_angstrom": {"Hf": [[6.434, 1.313, 3.117], [0.739, 3.393, 4.729], [1.192, 5.635, 2.034], [7.522, 6.812, 7.361], [4.488, 9.164, 1.465], [4.72, 1.686, 6.529], [6.567, 6.361, 3.014], [10.223, 5.211, 7.157], [9.213, 3.942, 2.556], [4.983, 5.872, 10.144], [6.207, 3.393, 0.804], [7.33, 3.932, 5.156], [5.667, 8.913, 4.837], [2.984, 3.382, 0.885], [9.561, 6.833, 4.04], [2.615, 4.128, 8.317], [0.882, 8.922, 2.005], [7.47, 0.126, 7.267], [7.967, 6.081, 10.59], [2.422, 10.17, 6.805], [7.413, 9.08, 9.998], [3.066, 7.516, 3.924], [2.202, 0.592, 9.815], [2.933, 0.513, 3.365], [4.732, 5.62, 6.398], [0.05, 4.015, 10.029], [4.772, 8.17, 8.234], [8.745, 1.193, 10.52], [10.051, 8.858, 6.951], [0.552, 1.715, 1.806], [7.689, 3.659, 8.232], [2.019, 7.325, 9.48], [5.289, 1.056, 9.545], [3.804, 4.133, 3.745], [9.868, 0.093, 4.296]], "N": [[2.737, 9.119, 2.536], [9.684, 6.941, 6.12], [2.29, 2.673, 3.645], [3.619, 0.917, 8.097], [0.032, 4.985, 3.717], [6.683, 4.949, 6.798], [3.096, 5.284, 2.325], [3.891, 6.102, 8.199], [9.389, 2.689, 9.163], [4.912, 10.666, 2.948], [0.889, 3.755, 1.242], [4.943, 7.725, 3.2], [0.813, 0.105, 3.01], [1.741, 2.744, 9.556], [6.454, 1.862, 7.853], [6.775, 1.394, 0.388], [7.956, 0.148, 3.598], [8.192, 5.266, 3.917], [9.079, 3.538, 6.383], [8.821, 5.505, 8.56], [2.861, 8.784, 8.175], [5.621, 7.542, 6.445], [8.724, 10.462, 8.932], [0.999, 5.384, 8.694], [6.153, 5.633, 1.174], [6.618, 4.424, 9.768], [6.518, 7.224, 9.227]], "O": [[9.328, 4.841, 0.729], [4.526, 2.779, 10.314], [0.911, 0.234, 8.098], [1.067, 3.445, 6.767], [3.484, 8.869, 5.298], [4.68, 3.046, 2.19], [7.29, 3.179, 2.642], [3.129, 5.729, 5.062], [6.472, 8.933, 1.035], [1.523, 9.34, 10.644], [8.957, 9.944, 0.792], [9.304, 0.466, 6.302], [5.962, 2.346, 4.838], [4.069, 10.517, 10.616], [6.004, 9.886, 8.686], [9.331, 2.224, 1.425], [3.212, 0.785, 5.365], [3.986, 7.684, 10.502], [5.844, 10.573, 6.01], [0.992, 7.291, 3.352], [3.962, 3.616, 6.665], [10.092, 2.238, 3.821], [0.656, 9.665, 5.685], [5.583, 5.033, 4.348], [0.29, 8.145, 8.494], [7.402, 8.001, 4.184], [3.129, 4.984, 10.305], [8.946, 7.825, 10.102], [9.832, 8.879, 3.408], [2.513, 1.354, 1.215], [0.962, 7.059, 0.641], [0.203, 0.74, 0.026], [8.376, 7.042, 2.0], [8.006, 8.793, 6.987]], "Sc": [[8.03, 9.109, 2.412], [10.322, 9.448, 9.94], [10.397, 1.897, 7.569]]}}, "structure_relaxed_by_dft": {"cubic_cell_side_angstrom": 10.707, "positions_angstrom": {"Hf": [[6.413, 1.308, 3.165], [0.639, 3.407, 4.762], [1.187, 5.651, 2.055], [7.589, 6.849, 7.352], [4.462, 9.198, 1.46], [4.704, 1.686, 6.502], [6.541, 6.333, 3.001], [10.276, 5.274, 7.196], [9.219, 3.956, 2.534], [4.96, 5.901, 10.18], [6.21, 3.333, 0.802], [7.39, 3.935, 5.14], [5.736, 8.856, 4.898], [2.994, 3.364, 0.946], [9.557, 6.867, 4.15], [2.626, 4.088, 8.349], [0.902, 8.92, 2.059], [7.473, 0.144, 7.223], [7.954, 6.092, 10.612], [2.427, 10.139, 6.78], [7.396, 9.094, 10.002], [3.078, 7.518, 3.968], [2.183, 0.53, 9.792], [2.901, 0.553, 3.349], [4.773, 5.604, 6.427], [0.022, 4.004, 10.046], [4.779, 8.188, 8.246], [8.781, 1.167, 10.428], [10.044, 9.089, 7.1], [0.504, 1.709, 1.751], [7.665, 3.674, 8.25], [2.014, 7.335, 9.48], [5.275, 1.054, 9.522], [3.782, 4.142, 3.798], [9.861, 0.067, 4.283]], "N": [[2.746, 9.144, 2.615], [9.674, 6.993, 6.196], [2.255, 2.696, 3.691], [3.599, 0.927, 8.08], [0.009, 5.002, 3.735], [6.766, 4.972, 6.774], [3.097, 5.314, 2.361], [3.895, 6.136, 8.221], [9.396, 2.679, 9.082], [4.861, 0.042, 2.879], [0.902, 3.76, 1.267], [4.967, 7.753, 3.236], [0.777, 0.114, 2.985], [1.673, 2.7, 9.551], [6.456, 1.867, 7.832], [6.802, 1.357, 0.293], [7.923, 0.098, 3.631], [8.204, 5.278, 3.874], [9.238, 3.56, 6.27], [8.839, 5.498, 8.583], [2.863, 8.821, 8.231], [5.665, 7.527, 6.493], [8.832, 10.358, 8.843], [1.035, 5.374, 8.75], [6.133, 5.556, 1.172], [6.607, 4.411, 9.772], [6.515, 7.247, 9.245]], "O": [[9.365, 4.906, 0.748], [4.522, 2.734, 10.363], [0.879, 0.167, 8.046], [1.136, 3.514, 6.776], [3.533, 8.823, 5.387], [4.679, 3.065, 2.227], [7.323, 3.122, 2.636], [3.176, 5.749, 5.1], [6.424, 8.981, 1.025], [1.538, 9.341, 10.69], [8.89, 9.945, 0.766], [9.33, 0.51, 6.295], [5.984, 2.357, 4.866], [4.056, 10.513, 10.585], [6.042, 9.911, 8.664], [9.338, 2.324, 1.241], [3.218, 0.756, 5.358], [3.965, 7.688, 10.545], [5.84, 10.581, 5.981], [1.01, 7.293, 3.404], [4.004, 3.627, 6.691], [10.073, 2.245, 3.693], [0.628, 9.665, 5.676], [5.597, 5.01, 4.369], [0.293, 8.139, 8.534], [7.453, 7.925, 4.206], [3.177, 4.913, 10.325], [8.918, 7.814, 10.078], [9.818, 8.862, 3.376], [2.482, 1.354, 1.215], [0.947, 7.082, 0.655], [0.169, 0.68, 0.006], [8.236, 7.065, 1.9], [7.997, 8.85, 6.868]], "Sc": [[8.001, 9.09, 2.393], [10.313, 9.346, 10.046], [10.479, 1.944, 7.543]]}}, "run_times": ["melt and quench on the learned potential PET-MAD-S 1.6 (with VASP's single points, to correct its pressure), 6 runs (99 to 104 atoms): 7,464 to 16,432 s each on 4 vCPUs (AMD EPYC).", "r²SCAN+rVV10 relaxation in VASP, 6 runs (99 to 104 atoms): 815 to 1,812 s each on 16 vCPUs (AMD EPYC, Intel Xeon).", "r²SCAN response to a field in VASP, 4 runs (99 to 104 atoms): 2,470 to 3,361 s each on 16 vCPUs (AMD EPYC).", "r²SCAN+rVV10 force constants in VASP, 4 runs (99 to 104 atoms): 799 to 1,242 s each on 16 vCPUs (AMD EPYC).", "r²SCAN+rVV10 elastic constants in VASP, 6 runs (99 to 104 atoms): 1,157 to 3,549 s each on 16 vCPUs (AMD EPYC, Intel Xeon).", "HSE06 levels in VASP, 4 runs (99 to 104 atoms): 337 to 541 s each on 16 vCPUs (AMD EPYC).", "r²SCAN optical spectrum in VASP, 4 runs (99 to 104 atoms): 755 to 1,254 s each on 16 vCPUs (AMD EPYC, Intel Xeon)."]}